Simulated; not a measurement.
{"formula": "CsRhUSe3", "space_group": "Cmcm", "property": "band gap", "method": {"name": "HSE06, without phonons or spin–orbit coupling", "program": "dft", "known_error": "In our tests HSE06 left no gap in two magnets that are measured to have one of about 1 eV or more."}, "notes": ["The calculation keeps the crystal's symmetry, so it could miss a gap that needs orbitals or charges to order, or atoms to pair.", "Spin–orbit coupling, which is left out, can open a gap in a partly filled 4d or 5d shell.", "The remaining notes are on the crystal's structure and ground state.", "A partly filled 5f shell has several states in r²SCAN, and a calculation can end in one that is up to 0.1 eV per atom above the lowest, with another gap and another ranking of the magnetic orders.", "The ground state's moments on uranium are the spins alone, without the orbital moments that spin–orbit coupling brings. The real moments on uranium, and their order, may be quite different, or they may vanish.", "r²SCAN puts the filled 5f levels of uranium too high and the empty ones too low, which can close a gap.", "r²SCAN+rVV10 can give a metal moments that are too large, or that the real one lacks, and can choose the wrong order."], "caution": "The crystal's structure or ground state is in some doubt; see the notes after the results.", "structure": {"cell": {"a": 3.834, "b": 16.452, "c": 10.446}, "sites": [["Cs", "4c", 0, 0.2563, 0.25], ["Rh", "4c", 0, 0.53, 0.25], ["U", "4a", 0, 0, 0], ["Se", "4c", 0, 0.9384, 0.25], ["Se", "8f", 0, 0.3784, 0.5551]], "relaxed_in": "r²SCAN+rVV10", "starting_structure": "a calculated one from the Alexandria database"}, "values": {"band_gap_eV": 0.0}, "ground_state": {"method": "r²SCAN+rVV10", "program": "dft", "energy_above_hull_meV_per_atom": 29, "band_gap_eV": 0.0, "band_gap_with_spin_orbit_eV": 0.0, "magnetic_order": "antiferromagnetic", "kind_of_order_is_decided_in_this_method": false}, "notes_on_the_results": {"notes": ["The remaining notes are on the crystal's structure and ground state.", "The magnetic order is undecided, since the lowest states are too close to rank with confidence."]}, "run_times": {"this_property": ["HSE06 single point with band energies, 2 runs (24 atoms, 24 k-points, bands at 9 k-points, spin-polarised): 20 to 43 min each on 32 vCPUs.", "PBEsol+U single point, 5 runs (24 atoms, 6 k-points, spin-polarised): 38 s to 12 min each on 4 vCPUs (Intel Xeon), summing to 18 min.", "PBEsol+U search for the lowest filling of the orbitals (24 atoms, 6 k-points, spin-polarised, light settings): 15 min on 4 vCPUs (Intel Xeon).", "Together these used 36 vCPU-hours."]}}